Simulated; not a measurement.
{"formula": "ScHf2CuAu2Zn3", "space_group": "Amm2", "property": "plasma frequency and Fermi velocity", "method": {"name": "r²SCAN", "program": "The DFT code and BoltzTraP2 26.3.1", "known_error": "In our tests on 28 metals, its plasma frequencies missed the measured ones by 13% in the median and were mostly too high, most of all in the magnets Fe and FeSn, at 1.7 and 2.6 times the measured."}, "notes": ["BoltzTraP2 interpolated the bands from 228 irreducible k-points. The sums over the Fermi surface are at 300 K, without spin–orbit coupling. The plasma frequency is Drude's, unscreened. All electrons are taken to have one mean free path λ, which isn't calculated. Correlations that make electrons heavier are left out."], "structure": {"cell": {"a": 3.46, "b": 12.428, "c": 7.185}, "sites": [["Sc", "2a", 0, 0, 0], ["Hf", "4d", 0, 0.197, 0.4092], ["Cu", "2a", 0, 0, 0.6015], ["Au", "4e", 0.5, 0.1673, 0.1067], ["Zn", "2b", 0.5, 0, 0.3527], ["Zn", "4e", 0.5, 0.126, 0.7322]], "relaxed_in": "r²SCAN", "starting_structure": "a calculated one from the Open Quantum Materials Database"}, "values": {"plasma_frequency_eV": 3.54, "rms_fermi_velocity_1e5_m_per_s": 3.9, "resistivity_times_mean_free_path_1e-16_ohm_m2": 16.9, "lowest_plasma_frequency_eV": 1.95, "highest_plasma_frequency_eV": 5.35, "resistivity_times_mean_free_path_along_best_axis_1e-16_ohm_m2": 8.54, "resistivity_times_mean_free_path_along_worst_axis_1e-16_ohm_m2": 35.3}, "ground_state": {"method": "r²SCAN", "program": "dft", "energy_above_hull_meV_per_atom": 20, "magnetic_order": "none"}, "notes_on_the_results": {"notes": ["The plasma frequency is 5.35 eV along a, 2.28 along b and 1.95 along c, with a root mean square of 3.54. On their own k-mesh, these sums have 0.54 states per eV and atom at the Fermi level.", "The resistivity times λ is 8.54 × 10⁻¹⁶ Ω m² along a, 31.3 along b and 35.3 along c, with a harmonic mean of 16.9."]}, "run_times": {"this_property": ["r²SCAN single point with band energies (9 atoms, 288 k-points, bands at 92 k-points): 39 s on 4 vCPUs (AMD EPYC).", "r²SCAN single point with band energies, 2 runs (9 atoms, 288 k-points): 21 s (bands at 228 k-points) and 28 s (bands at 320 k-points) on 16 vCPUs (AMD EPYC).", "BoltzTraP2, band interpolation and Boltzmann transport, 2 runs (9 atoms, 6 bands): 7 s (92 irreducible k-points) and 9 s (228 irreducible k-points) on 4 vCPUs (AMD EPYC).", "Together these used 17 vCPU-minutes."]}}